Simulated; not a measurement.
{"formula": "ScMgCu4Al2", "space_group": "P4/mmm", "property": "relaxed structure and formation energy", "method": {"name": "r²SCAN", "program": "dft", "known_error": "On alloys and other crystals with few anions or none in our tests, it missed measured formation enthalpies by 0.05 eV per atom and volumes by 1.5% on average. Its competing phases and elements may have used any of our builds. Put on one zero, their energies agreed within 0.13 meV per atom in nine of ten, but about one magnetic run in fifty ended in another state."}, "notes": ["A learned potential took the relaxation's first steps, and DFT finished it. No distortion of lower symmetry was looked for, except any that an order of spins or orbitals brings, so the crystal may be unstable against one.", "The hull is built from a list of measured and predicted phases of these elements, in the same method. Most of those were relaxed by a learned potential and then loosely by DFT, which in a few left the potential's cell as it was.", "In our tests the cohesive energies of 22 transition metals missed by 0.4 eV per atom on average, and a compound carries its elements' errors in proportion.", "The states at the Fermi level are averaged over about 0.1 eV.", "A label such as Al1 counts that element's sites, in the structure's order.", "The formation energy is relative to hcp Sc (ferromagnetic in r²SCAN, unlike the real metal; the moments lower that metal by about 40 meV per Sc atom), hcp Mg, fcc Cu and fcc Al.", "Our list of phases has no other structure of this formula, so none was compared."], "structure": {"cell": {"a": 4.315, "c": 6.142}, "sites": [["Sc", "1a", 0, 0, 0], ["Mg", "1d", 0.5, 0.5, 0.5], ["Cu", "4i", 0, 0.5, 0.2522], ["Al", "1b", 0, 0, 0.5], ["Al", "1c", 0.5, 0.5, 0]], "relaxed_in": "r²SCAN", "before_relaxation": {"source": "a calculated one from the Open Quantum Materials Database", "space_group": "P4/mmm", "cell": {"a": 4.344, "c": 6.16}, "sites": [["Sc", "1a", 0, 0, 0], ["Mg", "1d", 0.5, 0.5, 0.5], ["Cu", "4i", 0, 0.5, 0.2513], ["Al", "1b", 0, 0, 0.5], ["Al", "1c", 0.5, 0.5, 0]]}}, "values": {"formation_energy_eV_per_atom": -0.286, "energy_above_hull_meV_per_atom": 61, "cohesive_energy_eV_per_atom": 3.85, "band_gap_eV": 0.0, "states_at_fermi_level_per_eV_per_atom": 0.3, "unenhanced_sommerfeld_coefficient_mJ_per_K2_per_mol_of_atoms": 0.7, "density_g_per_cm3": 5.48, "volume_Å3_per_atom": 14.3, "magnetic_order": "none", "dimensions_of_bonding": 3, "is_polar": false, "nearest_neighbours_Å": {"Cu–Al": 2.64, "Mg–Cu": 2.64, "Sc–Cu": 2.66}, "neighbours": {"Sc": "8 Cu at 2.66 Å and 6 Al (4 at 3.05 and 2 at 3.07 Å)", "Mg": "8 Cu at 2.64 Å and 6 Al (4 at 3.05 and 2 at 3.07 Å)", "Cu": "2 Mg at 2.64 Å, 4 Al (2 at 2.64 and 2 at 2.66 Å), 2 Sc at 2.66 Å and 6 Cu (1 at 3.04, 4 at 3.05 and 1 at 3.10 Å)", "Al1": "8 Cu at 2.64 Å, 4 Mg at 3.05 Å and 2 Sc at 3.07 Å", "Al2": "8 Cu at 2.66 Å, 4 Sc at 3.05 Å and 2 Mg at 3.07 Å"}, "lowest_mixture_of_other_formulas": [{"formula": "Mg2Cu3Al", "space_group": "P6_3/mmc", "share_of_atoms": 0.375, "formation_energy_eV_per_atom": -0.232, "structure_is_from": "Alexandria"}, {"formula": "Sc2Cu6Al5", "space_group": "Pm-3", "share_of_atoms": 0.244, "formation_energy_eV_per_atom": -0.411, "structure_is_by_analogy": true}, {"formula": "ScCu2Al", "space_group": "Fm-3m", "share_of_atoms": 0.2, "formation_energy_eV_per_atom": -0.435, "structure_is_from": "the Materials Project"}, {"formula": "Sc6Cu16Al7", "space_group": "Fm-3m", "share_of_atoms": 0.181, "formation_energy_eV_per_atom": -0.403, "structure_is_by_analogy": true}], "energy_above_that_mixture_meV_per_atom": 61}, "notes_on_the_results": {"notes": ["No lower state came from starting with parallel or opposed spins."]}, "run_times": {"relaxation_and_ground_state": ["The learned potential PET-MAD, first guess at the structure, which DFT may not use (8 atoms): 17 s on 4 vCPUs (Intel Xeon).", "r²SCAN single point, 10 runs: from 7 s (8 atoms, 256 k-points, light settings) to 24 s (16 atoms, 128 k-points, spin-polarised, light settings) on 4 vCPUs (AMD EPYC), summing to 2.1 min.", "r²SCAN relaxation (8 atoms, 360 k-points, 5 steps): 14 s on 4 vCPUs (AMD EPYC).", "r²SCAN single point with band energies (8 atoms, 392 k-points, bands at 186 k-points): 14 s on 4 vCPUs (AMD EPYC).", "Together these used 11 vCPU-minutes."]}}